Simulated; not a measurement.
{"formula": "Mg3(PO4)2·22H2O", "space_group": "P-1", "property": "orbital make-up of the electronic states", "method": {"name": "r²SCAN+rVV10, with Löwdin's projections of the states", "program": "our DFT code", "known_error": "In our tests on 61 crystals, our DFT code and VASP agreed within 0.05 eV on a centre and 1 point on a share nine times in ten, but another choice of orbitals often changes a share by 10 to 60% of itself, and typically moves a centre by 0.1 eV, or by 0.3 for an early metal's d and 0.7 for a metal's p."}, "notes": ["Our DFT code projects the states on free atoms' orbitals, made orthogonal by Löwdin's method, and our own script averages over energy, so counts and shares are approximate.", "A shell's centre is the mean energy of the middle 80% of its filled states, over all its element's atoms, and its marks are the means around their 10% and 90% points. Its count includes its share of the bonds, so a formally empty shell has one too.", "What a shell has below the lowest energy that is counted, as in the 2s bands of N, O and F, is left out, so its count can be short.", "Energies are from the valence-band top, and states are counted down to −12 eV. A shell may have gaps between its marks, so its centre is a mean and needn't be a level. Weight in a distant band can pull a mark far out, and the centre too.", "The shares of the highest filled and the lowest empty state are means over any states that are degenerate with them. Those within 0.3 eV can differ, since a flatter band nearby can outweigh that state.", "The remaining notes are on the crystal's structure and ground state.", "In a crystal of molecules, the gap in r²SCAN+rVV10 was typically 35 to 45% narrower than by G₀W₀ in our tests."], "caution": "Some of these results are doubtful; see the notes after them.", "structure": {"cell": {"a": 6.865, "b": 6.853, "c": 15.816, "alpha": 87.81, "beta": 99.05, "gamma": 119.83}, "sites": [["Mg", "1a", 0, 0, 0], ["Mg", "2i", 0.2325, 0.3157, 0.3493], ["H", "2i", 0.0072, 0.7755, 0.5212], ["H", "2i", 0.0077, 0.8151, 0.3784], ["H", "2i", 0.0837, 0.0483, 0.7404], ["H", "2i", 0.0973, 0.6673, 0.7726], ["H", "2i", 0.1399, 0.5572, 0.2273], ["H", "2i", 0.1361, 0.9287, 0.2554], ["H", "2i", 0.1402, 0.2718, 0.151], ["H", "2i", 0.1966, 0.4191, 0.6149], ["H", "2i", 0.191, 0.8854, 0.607], ["H", "2i", 0.1661, 0.7916, 0.1073], ["H", "2i", 0.1787, 0.7336, 0.0119], ["H", "2i", 0.1793, 0.6186, 0.413], ["H", "2i", 0.1981, 0.4857, 0.9495], ["H", "2i", 0.3086, 0.15, 0.8836], ["H", "2i", 0.3236, 0.208, 0.14], ["H", "2i", 0.3336, 0.7014, 0.8971], ["H", "2i", 0.4333, 0.2504, 0.9773], ["H", "2i", 0.4305, 0.384, 0.7382], ["H", "2i", 0.4363, 0.6194, 0.7398], ["H", "2i", 0.4156, 0.7659, 0.3818], ["H", "2i", 0.5108, 0.2776, 0.4885], ["H", "2i", 0.4724, 0.1331, 0.4046], ["P", "2i", 0.4821, 0.026, 0.7581], ["O", "2i", 0.0274, 0.8082, 0.5827], ["O", "2i", 0.0423, 0.3179, 0.5864], ["O", "2i", 0.0685, 0.3924, 0.2375], ["O", "2i", 0.0724, -0.0038, 0.2897], ["O", "2i", 0.0911, 0.769, 0.0465], ["O", "2i", 0.1918, 0.2131, 0.1093], ["O", "2i", 0.2829, 0.1668, 0.9419], ["O", "2i", 0.2613, 0.8226, 0.2087], ["O", "2i", 0.3088, 0.6468, 0.9551], ["O", "2i", 0.3484, 0.1349, 0.7827], ["O", "2i", 0.3228, 0.6208, 0.4099], ["O", "2i", 0.3976, 0.7915, 0.7967], ["O", "2i", 0.4498, 1.0001, 0.6595], ["O", "2i", 0.4061, 0.2022, 0.4356], ["O", "2i", 0.4705, 0.5234, 0.7061]], "relaxed_in": "r²SCAN+rVV10", "starting_structure": "a measured one from the Crystallography Open Database"}, "values": {"filled_shells": {"H 1s": {"electrons_per_atom": 0.4, "centre_eV": -6.58, "lower_mark_eV": -7.5, "upper_mark_eV": -3.9}, "P 3p": {"electrons_per_atom": 1.1, "centre_eV": -4.21, "lower_mark_eV": -6.5, "upper_mark_eV": -2.5}, "O 2p": {"electrons_per_atom": 5.1, "centre_eV": -3.17, "lower_mark_eV": -7.1, "upper_mark_eV": -0.6}}, "shares_within_0.3_eV_of_the_valence_band_top_percent": {"O 2p": 98, "H 1s": 1, "the rest": 1}, "shares_within_0.3_eV_of_the_conduction_band_bottom_percent": {"H 1s": 50, "O 2p": 3, "the rest": 47}, "shares_of_the_highest_filled_state_percent": {"O 2p": 99, "H 1s": 1, "the rest": 1}, "shares_of_the_lowest_empty_state_percent": {"H 1s": 50, "O 2p": 1, "the rest": 48}}, "ground_state": {"method": "r²SCAN+rVV10", "program": "our DFT code", "energy_above_hull_meV_per_atom": 2, "magnetic_order": "none"}, "notes_on_the_results": {"notes": ["The rest of the states lies in shells that aren't named, such as most elements' outer s, or in no orbital, as between the atoms. At the conduction-band bottom it is so large that the named shells are a poor description. Most metals' empty p shells aren't projected on, so their neighbours' counts and shares take in part of that weight."]}, "run_times": {"this_property": ["Our DFT code, r²SCAN+rVV10 single point with density of states (79 atoms, 75 k-points, 400-point k-mesh for the density of states): 7.0 min on 16 vCPUs (Intel Xeon)."]}}